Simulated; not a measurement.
{"formula": "MgZn3S4", "space_group": "P-43m", "property": "dielectric response", "method": {"name": "r²SCAN perturbation theory, at 0 K", "program": "dft", "known_error": "In our tests against measurements, in r²SCAN, electronic permittivities of main-group and closed-shell compounds were typically 4% too high (65 crystals), and static ones under 20 were 4% off (85, mostly measured at room temperature)."}, "notes": ["The indices and the reflectance, at normal incidence, hold well below the gap and above the vibrations, and the polarisability is by Clausius and Mossotti's relation.", "Tensors have x along a and y in the plane of a and b, and a Born tensor is that of the atom at its site's listed position, with a row for each direction of the field.", "The listed frequencies are harmonic, at Γ and transverse, with each degenerate set given once. Stability away from Γ wasn't calculated.", "The static permittivity is for a cell that keeps its shape, so it leaves out any part from a piezoelectric strain.", "The remaining notes are on the crystal's structure and ground state.", "The gap in r²SCAN is typically 20 to 30% too narrow, by our tests."], "structure": {"cell": {"a": 5.458}, "sites": [["Mg", "1a", 0, 0, 0], ["Zn", "3c", 0, 0.5, 0.5], ["S", "4e", 0.2562, 0.2562, 0.2562]], "relaxed_in": "r²SCAN", "starting_structure": "a calculated one from the Materials Project"}, "values": {"static_permittivity": 7.98, "electronic_permittivity": 4.97, "ionic_permittivity": 3.01, "refractive_index": 2.23, "principal_refractive_indices": [2.229, 2.229, 2.229], "birefringence": 0.0, "reflectance_below_the_gap": 0.145, "electronic_polarisability_Å3_per_formula_unit": 22.1, "static_permittivity_tensor": [[7.98, 0, 0], [0, 7.98, 0], [0, 0, 7.98]], "electronic_permittivity_tensor": [[4.97, 0, 0], [0, 4.97, 0], [0, 0, 4.97]], "born_charges_e": [{"site": "Mg", "mean": 1.94}, {"site": "Zn", "mean": 1.98, "tensor": [[2.24, 0, 0], [0, 1.85, 0], [0, 0, 1.85]]}, {"site": "S", "mean": -1.97, "tensor": [[-1.97, 0.1, 0.1], [0.1, -1.97, 0.1], [0.1, 0.1, -1.97]]}], "infrared_active_frequencies_cm-1": [108, 230, 278, 365], "permittivity_that_each_adds": [0.05, 0.31, 2.16, 0.5], "other_optical_frequencies_cm-1": [92, 294, 316, 318], "highest_polar_longitudinal_frequency_cm-1": 396}, "ground_state": {"method": "r²SCAN", "program": "dft", "energy_above_hull_meV_per_atom": 19, "magnetic_order": "none"}, "notes_on_the_results": {"notes": ["Of the 3.01 that the ions add to the mean permittivity, 2.16 comes from the vibration at 278 cm⁻¹ (kinetic energy 71% S and 25% Zn), 0.50 from that at 365 cm⁻¹ (56% Mg and 44% S) and 0.31 from that at 230 cm⁻¹ (69% Zn, 20% S and 12% Mg). The polar vibrations' mean frequency, weighted by what each adds and taken over inverse squares, is 281 cm⁻¹. That leaves out those under 230 cm⁻¹, which together add only 0.05.", "The lowest optical vibration's kinetic energy is 85% Zn and 15% S, and the highest one's 56% Mg and 44% S."]}, "run_times": {"this_property": ["r²SCAN DFPT Γ-point phonons, permittivity and Born charges with their ground state (8 atoms, 5×5×5 k-mesh, further k-points of its own for the field's response): 27 s on 16 vCPUs (Intel Xeon)."]}}